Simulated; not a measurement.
{"formula": "Zn2PbAs2", "space_group": "P-3m1", "property": "optical response and colour of a metal", "method": {"name": "r²SCAN", "program": "dft", "known_error": "In our tests on 21 metals, its reflectance near 633 nm missed the measured one by 4 percentage points in the median, but by 19 to 28 in copper, TiN and AuAl₂, and in an earlier test by 38 in VN."}, "notes": ["The spectrum is that of independent particles, without local fields or spin–orbit coupling. The free electrons' damping isn't calculated, but taken as 0.1 eV. The transitions between bands are smeared by 0.1 eV, and their lifetimes, which would smooth peaks and dips, are left out.", "A reflectance is a flat surface's at normal incidence, and the colour is that of its mirror reflection in daylight. They and ε are means over polarisations. The film is free-standing and has that mean ε, and the sunlight is AM1.5G. The sphere is far smaller than the wavelength, and a value for a range is a mean over photon energy."], "caution": "Some of these results are doubtful; see the notes after them.", "structure": {"cell": {"a": 4.202, "c": 7.241}, "sites": [["Zn", "2d", "1/3", "2/3", 0.3709], ["Pb", "1a", 0, 0, 0], ["As", "2d", "1/3", "2/3", 0.7314]], "relaxed_in": "r²SCAN", "starting_structure": "a guess, made by putting other elements into another crystal's structure, and relaxing or resizing it with learned potentials"}, "values": {"unscreened_plasma_energy_of_free_electrons_eV": null, "polarisation_of_plasmon_and_onset": "none, as they are those of the mean ε", "lowest_plasmon_eV": null, "interband_onset_eV": 0.62, "reflectance_percent": {"450 nm": 65, "550 nm": 56, "633 nm": 56, "650 nm": 56}, "permittivity_at_633_nm": {"ε1": 26, "ε2": 29}, "interband_ε2": {"0.5 eV": 0.28, "0.75 eV": 2.3, "1 eV": 1.8, "1.25 eV": 5.8, "1.5 eV": 14, "2 eV": 29, "3 eV": 26, "5 eV": 7.5}, "colour_CIELAB": {"L*": 81, "a*": 0, "b*": -7, "C*": 7}, "sunlight_absorbed_by_an_opaque_piece_percent": 46, "daylight_through_a_10_nm_film_percent": 11, "width_of_hyperbolic_range_eV": 0.0, "absorption_of_a_small_sphere_in_water_um2_per_um3": {"400 to 700 nm": 6.2, "700 to 1350 nm": 1.0}, "mean_interband_ε2_from_800_to_2500_nm": 4.6}, "ground_state": {"method": "r²SCAN", "program": "dft", "energy_above_hull_meV_per_atom": 0, "magnetic_order": "none"}, "notes_on_the_results": {"notes": ["In this method it is a semimetal, whose few free carriers depend on how the Fermi level is smeared. Their plasma energy comes out about 1.3 eV (1.2 across c and 1.5 along c), which is too rough to count as a value, and the plasmon gets none either.", "Up to 8 eV, the mean ε₂ of the transitions between bands has a local peak of 54 at 2.5 eV. It first reaches 1 at 0.62 eV.", "At 633 nm, depending on the polarisation, it reflects 57% across c and 54% along c, a contrast of 3 points.", "The absorption of a small sphere of it in water has no strong, clear peak between 0.5 and 5 eV, but rises to 76 μm² per μm³ by 5 eV. The sphere's plasmon needs ε₁ near −3.5 and a small ε₂.", "From 2.56 eV to 2.62 eV, ε₁ is negative for one polarisation and positive for another. But to count as hyperbolic it has to be larger in size than ε₂ in both, and no such range is 0.05 eV wide. Within that stretch it comes nearest at 2.58 eV, where ε is 2.1 + 39i across c and −4.5 + 69i along c.", "The remaining notes are on the crystal's structure and ground state.", "Spin–orbit coupling takes the ground state's density of states at the Fermi level from 0.05 to 0.09 per eV per atom."]}, "run_times": {"this_property": ["r²SCAN single point with independent-particle optics (5 atoms, 600 k-points, 67 bands, k·p interpolation between the k-points): 55 s on 4 vCPUs (Intel Xeon)."]}}